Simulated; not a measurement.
{"formula": "ZrCu4Al", "space_group": "P6/mmm", "property": "electric field gradients and quadrupole couplings", "method": {"name": "r²SCAN", "program": "dft", "known_error": "In our tests on 74 crystals, 83 quadrupole couplings of various elements lay typically 10% from the measured ones, and within 25% four times in five, though small ones can be far off."}, "notes": ["The gradients are for atoms at rest. Vzz is the tensor's principal value of largest size. A coupling is the size of eQVzz/h, for the isotope's tabulated quadrupole moment Q (Stone, IAEA, INDC(NDS)-0833, 2021)."], "caution": "Some of these results are doubtful; see the notes after them.", "values": {"sites": {"Zr": {"Vzz_1e21_V_per_m2": -7.6, "asymmetry": 0.0, "isotope": "91Zr", "quadrupole_coupling_size_MHz": 32.3, "highest_NQR_line_MHz": 9.7}, "Cu": {"Vzz_1e21_V_per_m2": 4.26, "asymmetry": 0.0, "Vzz_axis": "along c (towards a neighbouring Cu)", "isotope": "63Cu", "quadrupole_coupling_size_MHz": 22.7, "highest_NQR_line_MHz": 11.3}, "Al": {"Vzz_1e21_V_per_m2": -2.74, "asymmetry": 0.0, "isotope": "27Al", "quadrupole_coupling_size_MHz": 9.72, "highest_NQR_line_MHz": 2.92}}}, "structure": {"cell": {"a": 4.13, "c": 5.751}, "sites": [["Zr", "1a", 0, 0, 0], ["Cu", "4h", "1/3", "2/3", 0.2768], ["Al", "1b", 0, 0, 0.5]], "relaxed_in": "r²SCAN", "starting_structure": "a calculated one from the Alexandria database"}, "ground_state": {"method": "r²SCAN", "program": "dft", "energy_above_hull_meV_per_atom": 113, "magnetic_order": "none"}, "notes_on_the_results": {"notes": ["By Löwdin's projections, Cu's d orbitals hold 9.72 electrons, and dxy + dx²−y² − (dxz + dyz)/2 − dz² is −0.03, with z along the axis of Vzz. These counts move charge from anions to cations, so they compare only between sites with like neighbours, and to about 0.03 electron. A positive imbalance makes Vzz more positive, but uneven p orbitals, which aren't counted, often outweigh it.", "At Zr and Al, a coarser mesh of k-points may change the gradient by up to a quarter, or by 0.04 × 10²¹ V/m² where it is small."]}, "run_times": {"this_property": ["r²SCAN single point with electric field gradients, 2 runs (6 atoms): 23 s (2,816 k-points) and 42 s (5,600 k-points) on 4 vCPUs (Intel Xeon).", "r²SCAN single point (6 atoms, 1,296 k-points): 23 s on 4 vCPUs (Intel Xeon).", "Together these used 5.9 vCPU-minutes."]}}